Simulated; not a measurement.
{"formula": "Cs5PmO4", "space_group": "Pmmn", "property": "band gap", "method": {"name": "HSE06, without phonons or spin–orbit coupling", "program": "our DFT code", "known_error": "In our tests on six semiconductors with 4f electrons in the core, HSE06's gap was narrower than the measured one, mostly an edge of absorption, by 0.35 eV on average and by up to 0.6."}, "notes": ["Real 4f levels can lie within the gap, and absorb light below it.", "The remaining notes are on the crystal's structure and ground state.", "Pm is calculated as trivalent, with its 4f electrons held in the core, so their moment and levels are left out. Its PAW file is pslibrary's, regenerated with an added f projector that was set by agreement with VASP."], "structure": {"origin_choice": 2, "cell": {"a": 8.492, "b": 9.791, "c": 6.918}, "sites": [["Cs", "2a", 0.25, 0.25, 0.1607], ["Cs", "8g", 0.0128, 0.5634, 0.2584], ["Pm", "2b", 0.25, 0.75, 0.7814], ["O", "4e", 0.25, 0.5574, 0.9588], ["O", "4f", 0.5264, 0.25, 0.3894]], "relaxed_in": "r²SCAN+rVV10", "starting_structure": "a calculated one from the Alexandria database"}, "values": {"band_gap_eV": 2.89, "gap_type": "direct", "valence_top_at": "Γ", "conduction_bottom_at": "Γ", "least_direct_gap_eV": 2.89}, "ground_state": {"method": "r²SCAN+rVV10", "program": "our DFT code", "energy_above_hull_meV_per_atom": 42, "band_gap_eV": 1.93, "magnetic_order_without_4f_moments": "none"}, "notes_on_the_results": {"notes": ["The remaining notes are on the crystal's structure and ground state.", "Another structure of this formula, one built by analogy with a form of Cs₅YO₄, in space group P2_1/c, lies 20 meV per atom below the crystal."]}, "run_times": {"this_property": ["Our DFT code, HSE06 single point with band energies (20 atoms, 24 k-points, bands at 4 k-points): 93 s on 32 vCPUs (AMD EPYC)."]}}